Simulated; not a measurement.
{"material": "amorphous SiO₂/largely crystalline HfO₂ with an oxide layer of 75% Ba and 25% Dy", "family": "dipole layers between amorphous silica and largely crystalline hafnia", "design": {"dopant": "Ba", "codopant": "Dy", "share": 25}, "added_cations_1e14_per_cm2": {"Ba": 5.44, "Dy": 1.81}, "method": "Learned potentials made this structure. NEP89 quenched the two films, and PET-MAD relaxed them, and then, with every mass set to 25 u, melted the middle of the stack at 5000 K, held it at 3200 K for 4.5 ps, cooled it to 1400 K in 9 ps and then to 100 K, and relaxed it. r²SCAN in our DFT code at 500 eV (PAW, Γ point, dipole correction) then relaxed it for up to 12 steps, towards 0.12 eV/Å. Atoms tagged 0 stayed where the potentials put them, and those tagged 2 moved as one body. The undoped stacks' and crystalline oxides' values were calculated beforehand in our DFT code, with the same PAW files. A threshold shift is the vacuum step of a blank, which is the same stack with a layer of HfO₂, less this stack's. The learned potential is poor for open 4f shells, so it melted Y in place of Dy, and only the DFT relaxation tells the two apart. There Dy is trivalent, with its 4f electrons held in the core, so their levels are left out of the gap.", "check_against_measurements": "This method missed its check: for six elements, differences between mean shifts were 0.32 V off, where 0.25 was allowed and predicting no change gives 0.44. That supports a large change's direction, and not its size. The other quantities are unchecked. No measured shift was compared for Ba. Measured with Dy alone, in other stacks: about −0.25 V from a 1 nm cap, of which an unknown share reached the interface (Van Elshocht et al., Journal of Vacuum Science and Technology B 27, 209, 2009).", "limits": "There is no silicon channel, gate metal or fixed charge, and the layer was put at the interface by hand. The potentials have no explicit long-range electrostatics. PET-MAD's energies favour large dipoles more than r²SCAN's do, so it probably exaggerates differences between layers. The slab's free faces can set its gap. The melt's height is fixed by an assumed volume for each oxide, which the added thickness mostly repeats.", "note": "This is one small glass. Its step scatters from glass to glass by 0.6 to 1.2 V, depending on the layer, so only the mean of many is a prediction. A state's shares are as our DFT code divides it among the atoms, and another division would give other shares.", "caution": "Some of these results are doubtful; see the notes after them.", "zero_of_the_shifts": "The blank only adds HfO₂ to HfO₂, which should shift nothing, yet its vacuum step lies 0.26 ± 0.05 V from that of the stack with no layer, for an unknown cause. So the zero of these shifts is unsure by about that much, and those from the blank were mostly more negative than the measured ones.", "threshold_shift_of_all_cells_V": {"mean": -1.202, "standard_error": 0.08, "cells": 128, "mean_from_the_stack_with_no_layer": -0.937}, "r2SCAN": {"vacuum_step_hafnia_less_silica_eV": 0.638, "slab_gap_eV": 3.528, "highest_filled_state_shares": {"O": 0.95, "Si": 0.0, "Hf": 0.05, "Dy": 0.0, "Ba": 0.0}, "lowest_empty_state_shares": {"O": 0.68, "Si": 0.25, "Hf": 0.01, "Dy": 0.0, "Ba": 0.07}, "threshold_shift_V": -1.989, "largest_force_left_eV_per_angstrom": 0.083, "dopants": {"Ba": {"effective_coordination_number": 4.64, "oxygen_bond_angstrom": 2.639, "share_of_its_oxygens_on_Si": 0.48, "share_of_its_oxygens_on_Hf": 0.65}, "Dy": {"effective_coordination_number": 5.94, "oxygen_bond_angstrom": 2.28, "share_of_its_oxygens_on_Si": 0.08, "share_of_its_oxygens_on_Hf": 1.0}}, "Si_O_Si_bridges": 43, "oxygens_on_one_Si": 9, "O_O_bonds": 0}, "structure_from_the_learned_potentials": {"cell_angstrom": [10.5, 10.5, 30.0], "elements": "O O O O Si O O Si O Si O Si O O O O O Si Si O O Si Si Si O Si O O O Si O O O Si Si O O O Si O Si O O Si O Si O O Si O O O O O Si O O O O O O Si O Si Si O O O Si O O Si O O Hf O O O O O Hf O Hf Hf O O O Hf Hf O Hf Hf O O Hf Hf O O O O O O O O O Hf O O Hf Hf O O O O O O O Hf O O O Hf Hf Hf O Hf Hf O O O Hf O O O Hf O O O Hf O Hf O Hf O Dy Ba O O Ba O Ba Ba O O O O Dy Ba Ba O O", "tags": "11101010110011101010101001111111010100000111000000000001100111001111000111221212221211212222211111112212122121221211212111211122221221122111212211111111111111111", "positions_angstrom": [[2.236, 7.708, 12.546], [7.877, 8.153, 10.14], [9.204, 0.325, 11.532], [5.884, 2.443, 5.761], [0.894, 2.603, 11.852], [0.564, 1.267, 5.676], [7.381, 2.051, 12.663], [8.22, 1.629, 8.561], [9.059, 6.186, 9.707], [2.825, 6.92, 11.262], [4.979, 0.571, 7.527], [3.121, 4.092, 7.944], [4.252, 0.484, 12.132], [0.324, 9.477, 9.635], [0.531, 8.616, 14.303], [8.508, 2.124, 5.522], [4.442, 4.894, 15.768], [9.2, 8.319, 6.139], [1.566, 8.529, 9.197], [8.0, 7.351, 5.532], [5.646, 1.01, 10.038], [5.835, 0.018, 8.78], [8.821, 7.084, 11.095], [1.862, 1.843, 9.039], [3.276, 1.653, 5.893], [4.267, 8.125, 9.161], [8.355, 2.185, 10.047], [3.4, 4.763, 9.406], [10.145, 7.801, 11.778], [0.767, 8.488, 12.76], [9.809, 2.86, 12.07], [1.726, 7.143, 10.07], [7.012, 6.582, 7.81], [5.522, 6.132, 15.693], [3.934, 6.487, 6.431], [3.05, 9.19, 9.343], [9.583, 1.3, 7.758], [5.411, 6.386, 5.737], [4.66, 1.943, 6.711], [0.157, 7.94, 5.489], [6.974, 6.236, 6.208], [1.604, 2.03, 13.106], [3.192, 1.694, 9.87], [8.53, 1.868, 11.622], [1.915, 0.639, 7.947], [9.534, 1.0, 6.155], [1.792, 3.168, 8.076], [2.84, 7.321, 5.572], [8.152, 7.243, 8.77], [7.395, 0.229, 8.373], [2.162, 9.77, 5.686], [4.149, 7.168, 7.873], [7.429, 4.682, 5.89], [3.195, 5.057, 6.656], [1.643, 8.293, 6.069], [4.387, 3.125, 11.449], [4.275, 7.397, 10.637], [9.048, 9.944, 5.887], [7.467, 2.858, 7.803], [7.957, 6.482, 12.252], [3.189, 5.474, 11.878], [4.395, 1.497, 10.96], [4.41, 3.12, 7.8], [1.981, 0.748, 6.302], [3.256, 4.172, 10.92], [0.743, 1.478, 10.34], [5.62, 8.961, 9.049], [1.692, 3.681, 10.971], [7.337, 3.072, 6.195], [9.196, 7.953, 7.741], [1.437, 8.235, 7.666], [0.136, 10.465, 10.88], [7.768, 0.114, 19.666], [9.702, 5.933, 17.568], [2.206, 0.475, 24.083], [0.453, 6.874, 24.507], [7.11, 5.661, 19.348], [2.209, 9.722, 22.499], [7.499, 8.415, 20.971], [5.706, 9.729, 22.495], [9.205, 0.476, 24.081], [5.706, 7.202, 22.696], [9.166, 9.445, 20.366], [5.706, 0.479, 24.079], [5.794, 0.864, 16.723], [3.273, 2.195, 16.528], [5.706, 1.952, 22.689], [5.545, 4.376, 20.153], [7.457, 8.316, 22.979], [7.456, 4.433, 24.452], [5.705, 5.728, 24.084], [0.457, 3.061, 22.981], [3.957, 4.432, 24.455], [3.99, 5.798, 20.018], [3.186, 4.057, 17.093], [4.139, 1.115, 18.052], [0.354, 1.934, 17.193], [1.861, 8.617, 18.749], [5.721, 6.459, 14.141], [5.312, 0.889, 19.619], [0.456, 4.431, 24.452], [9.206, 7.197, 22.686], [9.267, 8.096, 18.833], [7.459, 6.876, 24.506], [7.516, 8.483, 16.448], [7.457, 3.066, 22.978], [2.206, 7.194, 22.693], [1.979, 3.656, 18.71], [3.955, 8.314, 22.983], [5.716, 9.347, 16.451], [7.456, 9.683, 24.454], [0.454, 9.681, 24.449], [7.285, 3.381, 20.774], [2.206, 1.944, 22.691], [6.092, 8.337, 18.685], [3.939, 8.87, 20.637], [3.954, 6.874, 24.511], [7.707, 7.065, 17.845], [9.207, 1.947, 22.691], [2.255, 6.24, 17.805], [3.891, 3.354, 20.925], [0.694, 2.067, 19.184], [3.955, 3.065, 22.981], [10.315, 3.988, 16.874], [9.574, 3.409, 18.75], [2.019, 9.78, 20.349], [2.205, 5.725, 24.084], [5.705, 4.48, 22.497], [3.955, 1.624, 24.507], [3.957, 9.683, 24.456], [2.326, 4.628, 20.445], [7.455, 1.626, 24.504], [9.203, 9.725, 22.496], [0.634, 3.221, 20.895], [5.988, 9.656, 20.262], [9.207, 4.474, 22.495], [0.456, 1.622, 24.51], [0.614, 5.813, 20.231], [0.571, 7.052, 18.742], [5.181, 9.614, 14.623], [9.206, 5.727, 24.078], [4.912, 3.498, 18.413], [0.457, 8.311, 22.978], [2.208, 4.473, 22.5], [8.989, 4.766, 20.302], [4.611, 1.598, 14.339], [0.498, 8.442, 20.89], [0.14, 0.369, 20.108], [0.031, 1.007, 14.911], [3.992, 9.696, 17.588], [7.656, 4.561, 13.825], [7.403, 2.128, 18.199], [1.064, 9.954, 12.076], [6.912, 5.739, 16.444], [2.476, 0.965, 19.294], [9.124, 3.364, 15.528], [3.89, 7.608, 18.633], [2.368, 6.882, 15.211], [6.062, 8.495, 12.637], [1.524, 4.424, 15.937], [4.75, 7.351, 16.494]]}, "structure_after_r2SCAN": {"cell_angstrom": [10.5, 10.5, 30.0], "elements": "O O O O Si O O Si O Si O Si O O O O O Si Si O O Si Si Si O Si O O O Si O O O Si Si O O O Si O Si O O Si O Si O O Si O O O O O Si O O O O O O Si O Si Si O O O Si O O Si O O Hf O O O O O Hf O Hf Hf O O O Hf Hf O Hf Hf O O Hf Hf O O O O O O O O O Hf O O Hf Hf O O O O O O O Hf O O O Hf Hf Hf O Hf Hf O O O Hf O O O Hf O O O Hf O Hf O Hf O Dy Ba O O Ba O Ba Ba O O O O Dy Ba Ba O O", "tags": "11101010110011101010101001111111010100000111000000000001100111001111000111221212221211212222211111112212122121221211212111211122221221122111212211111111111111111", "positions_angstrom": [[2.246, 7.711, 12.504], [7.86, 8.109, 10.156], [9.171, 0.329, 11.484], [5.884, 2.443, 5.761], [0.844, 2.616, 11.812], [0.564, 1.267, 5.676], [7.304, 2.049, 12.596], [8.22, 1.629, 8.561], [9.06, 6.166, 9.676], [2.807, 6.902, 11.234], [4.979, 0.571, 7.527], [3.121, 4.092, 7.944], [4.251, 0.571, 12.232], [0.339, 9.46, 9.668], [0.522, 8.396, 14.309], [8.508, 2.124, 5.522], [4.078, 4.494, 15.71], [9.2, 8.319, 6.139], [1.566, 8.519, 9.202], [8.0, 7.351, 5.532], [5.606, 0.972, 10.054], [5.835, 0.018, 8.78], [8.817, 7.022, 11.089], [1.862, 1.843, 9.039], [3.276, 1.653, 5.893], [4.273, 8.12, 9.163], [8.335, 2.195, 10.032], [3.386, 4.779, 9.39], [10.152, 7.722, 11.756], [0.752, 8.412, 12.762], [9.763, 2.886, 12.013], [1.721, 7.113, 10.031], [7.012, 6.582, 7.81], [5.182, 5.717, 15.628], [3.934, 6.487, 6.431], [3.052, 9.176, 9.357], [9.583, 1.3, 7.758], [5.411, 6.386, 5.737], [4.66, 1.943, 6.711], [0.157, 7.94, 5.489], [6.974, 6.236, 6.208], [1.6, 2.051, 13.026], [3.175, 1.651, 9.886], [8.5, 1.862, 11.611], [1.915, 0.639, 7.947], [9.534, 1.0, 6.155], [1.792, 3.168, 8.076], [2.84, 7.321, 5.572], [8.152, 7.243, 8.77], [7.395, 0.229, 8.373], [2.162, 9.77, 5.686], [4.149, 7.168, 7.873], [7.429, 4.682, 5.89], [3.195, 5.057, 6.656], [1.643, 8.293, 6.069], [4.381, 3.154, 11.382], [4.269, 7.347, 10.608], [9.048, 9.944, 5.887], [7.467, 2.858, 7.803], [7.975, 6.388, 12.245], [3.122, 5.455, 11.865], [4.38, 1.509, 11.001], [4.41, 3.12, 7.8], [1.981, 0.748, 6.302], [3.216, 4.163, 10.897], [0.726, 1.457, 10.325], [5.622, 8.953, 9.012], [1.646, 3.679, 10.896], [7.337, 3.072, 6.195], [9.196, 7.953, 7.741], [1.437, 8.235, 7.666], [0.12, 10.458, 10.906], [7.446, -0.458, 19.665], [9.402, 5.482, 17.454], [1.898, -0.04, 24.088], [0.146, 6.358, 24.512], [6.811, 5.171, 19.346], [1.902, 9.206, 22.504], [7.192, 7.872, 20.968], [5.399, 9.214, 22.5], [8.897, -0.039, 24.086], [5.399, 6.687, 22.701], [8.867, 8.919, 20.386], [5.398, -0.037, 24.085], [5.59, 0.405, 16.837], [3.071, 1.71, 16.442], [5.398, 1.437, 22.695], [5.24, 3.876, 20.137], [7.149, 7.8, 22.984], [7.149, 3.918, 24.457], [5.398, 5.213, 24.089], [0.15, 2.546, 22.986], [3.65, 3.917, 24.461], [3.661, 5.288, 19.908], [2.887, 3.582, 17.078], [3.897, 0.681, 18.106], [0.01, 1.462, 17.235], [1.55, 8.119, 18.72], [5.505, 6.011, 14.081], [5.004, 0.358, 19.682], [0.148, 3.916, 24.457], [8.899, 6.682, 22.691], [8.965, 7.573, 18.836], [7.152, 6.36, 24.511], [7.199, 7.992, 16.443], [7.149, 2.55, 22.983], [1.898, 6.679, 22.698], [1.746, 3.148, 18.707], [3.647, 7.798, 22.988], [5.436, 8.918, 16.45], [7.149, 9.168, 24.459], [0.147, 9.166, 24.455], [6.984, 2.902, 20.76], [1.898, 1.429, 22.696], [5.745, 7.815, 18.641], [3.618, 8.344, 20.591], [3.646, 6.359, 24.516], [7.384, 6.587, 17.854], [8.9, 1.432, 22.697], [1.945, 5.752, 17.635], [3.599, 2.87, 20.914], [0.415, 1.58, 19.208], [3.648, 2.549, 22.986], [9.953, 3.489, 16.888], [9.311, 2.994, 18.798], [1.709, 9.268, 20.344], [1.898, 5.209, 24.09], [5.398, 3.965, 22.502], [3.648, 1.109, 24.512], [3.65, 9.167, 24.461], [2.025, 4.127, 20.464], [7.147, 1.11, 24.51], [8.896, 9.21, 22.501], [0.357, 2.732, 20.898], [5.67, 9.102, 20.279], [8.899, 3.959, 22.5], [0.148, 1.107, 24.515], [0.336, 5.319, 20.123], [0.264, 6.55, 18.643], [5.128, 9.386, 14.601], [8.898, 5.212, 24.084], [4.626, 2.965, 18.379], [0.149, 7.795, 22.983], [1.901, 3.958, 22.505], [8.68, 4.328, 20.34], [5.084, 1.43, 14.465], [0.201, 7.944, 20.892], [-0.174, -0.132, 20.086], [1.032, 0.627, 15.14], [3.678, 9.282, 17.533], [7.638, 4.445, 13.88], [7.22, 1.594, 18.307], [0.983, 9.923, 12.146], [6.518, 5.316, 16.454], [2.178, 0.455, 19.276], [8.608, 3.025, 15.668], [3.55, 7.138, 18.535], [1.993, 6.248, 15.079], [5.98, 8.134, 12.738], [1.202, 3.793, 15.898], [4.371, 6.978, 16.321]]}, "notes_on_the_results": {"known_limit": "Where our DFT code holds a lanthanide's 4f shell in the core, it uses pslibrary's PAW files with an added f projector. That projector was set by agreement with VASP, so a repeat in VASP isn't wholly independent. "}, "run_times": ["melt and quench of 2 cells with the learned potential PET-MAD, 64 runs (161 atoms): 2,192 to 5,043 s each on 4 vCPUs (AMD EPYC, Intel Xeon).", "r²SCAN relaxation in our DFT code, 128 runs (161 atoms): 113 to 1,314 s each on 16 vCPUs (AMD EPYC, Intel Xeon).", "HSE06 single point in our DFT code, 4 runs (161 atoms): 537 to 1,134 s each on 16 vCPUs (AMD EPYC, Intel Xeon)."]}